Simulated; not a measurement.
{"formula": "Sr2MgPd3Ge4", "space_group": "P-4m2", "property": "plasma frequency and Fermi velocity", "method": {"name": "r²SCAN", "program": "The DFT code and BoltzTraP2 26.3.1", "known_error": "In our tests on 28 metals, its plasma frequencies missed the measured ones by 13% in the median and were mostly too high, most of all in the magnets Fe and FeSn, at 1.7 and 2.6 times the measured."}, "notes": ["BoltzTraP2 interpolated the bands from 1650 irreducible k-points. The sums over the Fermi surface are at 300 K, without spin–orbit coupling. The plasma frequency is Drude's, unscreened. All electrons are taken to have one mean free path λ, which isn't calculated. Correlations that make electrons heavier are left out."], "values": {"plasma_frequency_eV": 4.79, "rms_fermi_velocity_1e5_m_per_s": 6.12, "resistivity_times_mean_free_path_1e-16_ohm_m2": 13.8, "lowest_plasma_frequency_eV": 3.43, "highest_plasma_frequency_eV": 5.34, "resistivity_times_mean_free_path_along_best_axis_1e-16_ohm_m2": 11.1, "resistivity_times_mean_free_path_along_worst_axis_1e-16_ohm_m2": 26.1}, "structure": {"cell": {"a": 4.38, "c": 10.651}, "sites": [["Sr", "2g", 0, 0.5, 0.2566], ["Mg", "1a", 0, 0, 0], ["Pd", "1b", 0.5, 0.5, 0], ["Pd", "2g", 0, 0.5, 0.6202], ["Ge", "1c", 0.5, 0.5, 0.5], ["Ge", "1d", 0, 0, 0.5], ["Ge", "2g", 0, 0.5, 0.858]], "relaxed_in": "r²SCAN", "starting_structure": "a calculated one from the Alexandria database"}, "ground_state": {"method": "r²SCAN", "program": "dft", "energy_above_hull_meV_per_atom": 55, "magnetic_order": "none"}, "notes_on_the_results": {"notes": ["The plasma frequency is 5.34 eV in the ab plane and 3.43 along c, with a root mean square of 4.79. On their own k-mesh, these sums have 0.48 states per eV and atom at the Fermi level.", "The resistivity times λ is 11.1 × 10⁻¹⁶ Ω m² in the ab plane and 26.1 along c, with a harmonic mean of 13.8."]}, "run_times": {"this_property": ["r²SCAN single point with band energies (10 atoms, 256 k-points, bands at 50 k-points): 27 s on 4 vCPUs (AMD EPYC).", "r²SCAN single point with band energies, 9 runs (10 atoms, 256 k-points): from 17 s (bands at 105 k-points) to 42 s (bands at 825 k-points) on 16 vCPUs (AMD EPYC), summing to 4.6 min.", "BoltzTraP2, band interpolation and Boltzmann transport, 5 runs (10 atoms, 6 bands): from 7 s (252 irreducible k-points) to 38 s (1,650 irreducible k-points) on 4 vCPUs (Intel Xeon), summing to 78 s.", "Together these used 80 vCPU-minutes."]}}